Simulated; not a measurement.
{"defect": "a dangling bond on O, backed by two Hf", "passivant": "H", "place": "1.5 Å into the amorphous HfO₂ from interface 2, monolayer MoS₂ over amorphous HfO₂", "stack": "amorphous HfO₂ on monolayer MoS₂", "series": ["H on the dangling bonds in a stack of amorphous HfO₂ on monolayer MoS₂", "H, at the dangling bond that H197 leaves in a stack of amorphous HfO₂ on monolayer MoS₂, and in stacks of the same bonding, by the sheet's metal"], "model": "The clean cell has 198 atoms and is 12.7 × 11.0 Å in the plane. It repeats 6 Å of monolayer MoS₂ and 13 Å of amorphous HfO₂, with no vacuum. The periodic stack alternates unstrained monolayer MoS₂ with amorphous HfO₂, whose outermost O atoms are 11 Å apart, across van der Waals gaps. One S atom has a weak bond of 2.9 Å to an exposed Hf. The oxide's faces have 2.9 hydroxyl groups per nm². The oxide was melted and quenched alone, between flat walls, on the learned potential NEP89, and then annealed on the learned potential PET-MAD, while a restraint kept the film from polarising along the normal. This one was chosen from 8 that r²SCAN+rVV10 relaxed, by their energies, gaps, built-in fields and odd coordinations. r²SCAN+rVV10 aged it by keeping whichever of 252 local disturbances lowered it without ordering the glass further, and relaxed its atoms and its period. It is one model of many possible local structures.", "method": "Plane-wave PAW DFT in our DFT code, with waves that fade out about a cutoff of 510 eV and end at 561, the one k-point (¼, ¼, ¼) and 0.01 eV of Gaussian smearing. The meta-GGA r²SCAN and the screened hybrid HSE06 each relaxed all the atoms, at a fixed lattice. In this stack r²SCAN has rVV10 and HSE06 has D3(BJ), and the others have no dispersion. In the model that corrects for periodic images, the sheet has its bulk crystal's permittivities over one layer's spacing, and a further 0.6 Å of vacuum, with smoothed edges, parts it from the insulator on each side. That width was fitted to the far atoms' potentials in 58 charged states of such stacks with glasses, and in five with h-BN. The learned potential PET-MAD, which knows no charge, relaxed 9 starts of the bare defect and 13 with the passivant, and proposed their forms. Rough neutral single points, and then the relaxed states' orbitals, suggested which charges could be stable with the Fermi level between about -0.9 and 3.7 eV on HSE06's scale below. No charge past ±4 was tried, nor past ±2 in a cell that differs from the clean one only by an O atom or an added H. r²SCAN relaxed the likeliest forms, and any that were built by rule, with the charge +1, 0 or −1 when bare and 0 with the passivant. In each charge that the passivated one held, it also relaxed any new form among the lowest two that another learned potential found from those forms and 32 or more distortions. HSE06 relaxed the lowest of them, and further starts. Each charge's lowest state was then solved again with a free spin and a search for lower electronic states. A charge counts only if it stays at the defect, and its periodic images are removed by this study's own solution of Komsa and Pasquarello's model for layered dielectrics. The single points are only of the charges that HSE06 holds. So small a cell can't show a shallow level. A layer's band edges are calculated apart, in the same functional on a k-mesh, and lined up by the potential at its inner atoms. They are the bulk material's, and lack a thin layer's confinement, though a monolayer's are those of the lone sheet. A crystal's have r²SCAN's shift from spin–orbit coupling, which nothing else has, and a glass's lie in the tails of its bands. No energy has vibrations or temperature.", "known_errors": "Against 10 measured activation energies of H₂'s reaction with dangling bonds and of the H's loss, with zero-point terms, HSE06 was 0.35 eV off on average (16% of their size). That missed our marks, but beat predicting no change between like cases. The others' mean misses were: HISS 0.36 eV (17%), r²SCAN 0.39 eV (18%). At the Si and Ge of a channel, its barriers counted from H₂ in the gas were on average 0.33 eV too low (21%), and its energies to free an H atom 0.48 eV too high (18%). Some of the measured barriers count from H₂ dissolved in the oxide, which could move that first error by 0.1 eV (6%) either way. Those are all in Si, SiGe, SiC or SiO₂, and no other material's, passivant's or step's energy was checked. r²SCAN's anharmonic X–H stretches were on average 2.6% from 12 measured ones, some of them on free surfaces. That failed our check, as it did no better between like cases than predicting no change. Against 10 measured levels of dangling bonds at Si and SiC under SiO₂, HSE06 was 0.58 eV off on average (28% of the gap). That failed our check, as it did no better between like cases than predicting no change. On Si its +1/0 levels were on average 0.31 eV too low (28%), and its 0/−1 levels 0.13 eV too high (12%). On SiC those of a C adatom over a second-layer C, which may not be the measured centre, were 2.01 eV too high (62%). Against 46 measured levels of main-group defects in bulk crystals, placed in the middle of such stacks' channels, HSE06 gave a value for 43, and was 0.13 eV off on average (7% of the gap). That missed our marks, but beat predicting no change between like cases. Against 24 measured levels of transition metals placed likewise, HSE06 was 0.18 eV off on average (13% of the gap). That passed our check. Against 9 measured levels in insulators, which are less surely assigned, HSE06 gave a value for 7, and was 0.54 eV off on average (8% of the insulator's calculated gap), mostly too low. That missed our marks, but beat predicting no change between like cases. Against 36 measured valence offsets at insulators, HSE06 was 0.73 eV off on average (36% of their size), mostly too low. That missed our marks, but beat predicting no change between like cases. HSE06's isotropic hyperfine couplings were a median of 22% from 9 measured ones. That missed our marks, but beat predicting no change between like cases. A 4×4 k-mesh moved r²SCAN's formation energies of seven defects by up to 0.03 eV (about 1%) in a stack on Si that is 12 Å wide, and a Si vacancy's by 0.18 eV (about 5%) in one of 11 Å. The search for forms had one round unless the method says two, and it can miss a lower one, above all in a glass. After one round, a harder search put some charge over 0.1 eV lower in r²SCAN in 18 of 70 random defects, by 0.55 eV on average (19% of those formation energies) and up to 1.3. After two, a third round did so in 8 of 50 others, by 0.47 eV on average (23% of those formation energies) and up to 1.0. A state with fewer than two unpaired electrons had our DFT code's light search for lower electronic states, and its standard one lowered none of 180 such states. In 139 defects, VASP's r²SCAN levels on the same structures differed by 0.02 eV on average (0.8% of the first layer's HSE06 gap). In 73 cases drawn at random, a wider search from another seed found a passivated form over 0.1 eV lower in r²SCAN for 21, by up to 3.44 eV (74% of its binding energy). In 69 cases, VASP's r²SCAN binding energy on the same structures differed by 0.03 eV on average (0.5%).", "notes": ["The passivated site is the clean stack's own, which was built round this H.", "In each charge the search preferred forms in which the passivant stays as a cap on that atom. One with other bonds can be lower.", "The lone interstitial: In HSE06's charge +1 it brings the new bond O119–H199.", "Bare: The defect may have further levels in its own layer's wider gap, since a charge whose orbital lies in the bands of monolayer MoS₂ can't be kept on it here.", "With the passivant: No other charge was run, as no form had an orbital at the defect that could take one in that range. This cell can't show a shallow level.", "With the passivant: The defect may have further levels in its own layer's wider gap, since a charge whose orbital lies in the bands of monolayer MoS₂ can't be kept on it here."], "conventions": "Edges, levels and orbitals count from each functional's own valence edge of monolayer MoS₂, where that layer comes nearest to the bare defect, though a lone interstitial inside that layer counts from the edge at its own place. A built-in field makes that edge vary with depth, which moves any energy that changes the charge. A binding energy is what it takes to remove the passivant, and a reaction energy is negative where passivation gives energy off. An energy at an edge or at mid-gap has the Fermi level there in monolayer MoS₂, and each defect in its lowest held charge. Atoms keep their numbers in the clean stack, added ones follow those, and z runs across the layers. Each near atom is at its periodic image nearest the defect, so a bond may cross the cell's edge. An IAO charge is an atom's charge in our DFT code's intrinsic atomic orbitals.", "band_edges_eV": {"HSE06": {"monolayer MoS₂": {"valence": 0.0, "conduction": 2.12}, "amorphous HfO₂": {"valence": -0.9, "conduction": 4.65}}, "HISS": {"monolayer MoS₂": {"valence": 0.0, "conduction": 2.14}, "amorphous HfO₂": {"valence": -1.32, "conduction": 5.03}}, "TASK": {"monolayer MoS₂": {"valence": 0.0, "conduction": 1.76}, "amorphous HfO₂": {"valence": -0.41, "conduction": 4.91}}, "r²SCAN": {"monolayer MoS₂": {"valence": 0.0, "conduction": 1.73}, "amorphous HfO₂": {"valence": -0.49, "conduction": 3.92}}}, "binding_energy_eV": {"against a free H atom": {"with both in charge 0": {"HSE06": 5.1, "HISS": 5.12, "r²SCAN": 4.94}, "at the valence edge": {"HSE06": 4.51, "HISS": 4.49, "r²SCAN": 4.94}, "at mid-gap": {"HSE06": 4.53, "HISS": 4.69, "r²SCAN": 4.29}, "at the conduction edge": {"HSE06": 3.47, "HISS": 3.62, "r²SCAN": 3.43}}, "against interstitial H, as found at one place 5.4 Å into the amorphous HfO₂": {"at the valence edge, where HSE06 gives that the charge +1": {"HSE06": -0.44, "r²SCAN": 0.42}, "at mid-gap, where HSE06 gives that the charge +1": {"HSE06": 0.64, "r²SCAN": 0.63}, "at the conduction edge, where HSE06 gives that the charge +1": {"HSE06": 0.64, "r²SCAN": 0.63}}}, "reaction_energy_at_mid-gap_eV": {"exchanging atoms with H₂ molecules": {"HSE06": -2.27, "HISS": -2.43, "r²SCAN": -1.96}}, "effect on the gap of monolayer MoS₂": {"bare, it has a deep level in the gap; with the passivant, it is neutral across the gap": ["HSE06", "HISS", "r²SCAN"]}, "lowest_held_charges_as_the_Fermi_level_rises_through_that_gap": {"bare": {"HSE06": ["+1", "−1"], "HISS": ["+1", "0", "−1"], "TASK": ["+1", "0", "−1"], "r²SCAN": ["0", "−1"]}, "passivated": {"HSE06": ["0"], "HISS": ["0"], "r²SCAN": ["0"]}}, "charge_transition_levels_eV": {"bare": {"+1/0, which are never the lowest together in HSE06": {"HSE06": 0.59, "HISS": 0.62, "TASK": 0.1}, "+1/−1": {"HSE06": 0.54, "HISS": 0.63, "TASK": 0.12}, "0/−1, which are never the lowest together in HSE06": {"HSE06": 0.5, "HISS": 0.64, "TASK": 0.13, "r²SCAN": 0.21}}, "passivated": "No deep level was found."}, "agreement_of_the_functionals": {"spread_of_the_binding_energy_at_mid-gap": "0.40 eV, or 9% of HSE06's binding energy", "all_give_the_reaction_with_the_elements_one_sign": true, "all_give_one_effect_on_the_gap": true}, "bare_at_mid-gap_in_HSE06": [{"charge": "−1", "net_spin_moment_mu_B": 0, "atoms": [{"atom": "O109", "bonds_angstrom": {"Hf49": 1.937, "Hf87": 2.063}, "bond_angles_degrees": [100.3], "iao_charge": -0.77, "iao_charge_in_the_clean_stack": -0.78}], "largest_move_of_a_host_atom_angstrom": {"within 5 Å": 0.29, "beyond": 0.07}, "localised_orbitals": [{"eV": -0.68, "spin": "both", "filling": 1.0, "share_on_the_near_atoms": 0.41, "largest_shares": {"O109": 0.2, "O146": 0.07, "O152": 0.07, "O156": 0.06}}], "included_correction_for_periodic_images_eV": 0.05}], "passivated_in_HSE06": [{"charge": "0", "net_spin_moment_mu_B": 0, "atoms": [{"atom": "O109", "bonds_angstrom": {"H197": 0.965, "Hf49": 2.177, "Hf87": 2.181}, "bond_angles_degrees": [96.0, 110.6, 111.9], "iao_charge": -0.78, "iao_charge_in_the_clean_stack": -0.78}, {"atom": "H197", "bonds_angstrom": {"O109": 0.965}, "iao_charge": 0.38, "iao_charge_in_the_clean_stack": 0.38}], "distances_across_the_defect_angstrom": {"O109–H197": 0.96}, "largest_move_of_a_host_atom_angstrom": {"within 5 Å": 0.01, "beyond": 0.01}, "included_correction_for_periodic_images_eV": 0.0, "near_atoms_angstrom": {"O109": [-0.09, -0.44, -0.18], "H197": [0.09, 0.44, 0.18], "Hf87": [-1.85, -0.39, -1.47], "Hf49": [1.33, -0.99, -1.74], "O115": [-0.03, 0.41, -2.65], "O114": [0.07, 2.66, -0.4], "O131": [2.35, 0.63, -1.15], "S40": [0.3, -0.27, 2.86], "O152": [-0.49, -2.08, -1.96], "O154": [-2.4, 1.62, -1.02], "H195": [0.09, -3.03, 0.74], "O181": [-2.67, -1.99, -0.52], "Hf62": [2.02, 2.65, -0.81], "O189": [3.28, -1.37, -0.05], "H196": [3.18, -1.49, 0.9], "O101": [-0.07, -3.81, 0.2], "S8": [-1.29, 2.47, 2.85], "Hf57": [-1.5, 3.54, -1.22], "O96": [2.12, -2.95, -1.83]}}], "hydrogen's_vibrations_in_r²SCAN": {"charge": "0", "stretches_with_only_that_bond's_atoms_moving_per_cm": [{"bond": "O109–H197", "length_angstrom": 0.969, "with_H": {"harmonic": 3687, "anharmonic_fundamental": 3504}, "with_D": {"harmonic": 2684, "anharmonic_fundamental": 2587}}], "harmonic_modes_of_its_H_with_all_other_atoms_held_per_cm": [598, 866, 3585], "their_zero_point_energy_eV": {"H": 0.313, "D": 0.221}}, "run_times": ["r²SCAN relaxation in our DFT code, 35 runs (198 to 199 atoms): 98 to 1,050 s each on 16 vCPUs (AMD EPYC, Intel Xeon).", "search of the defect's forms with the learned potential PET-MAD, 4 runs (197 to 199 atoms): 141 to 496 s each on 16 vCPUs (AMD EPYC).", "r²SCAN single point with a search for lower states in our DFT code, 3 runs (198 to 199 atoms): 279 to 454 s each on 16 vCPUs (AMD EPYC).", "r²SCAN rough single points on the proposed forms in our DFT code, 9 runs (197 to 199 atoms): 54 to 205 s each on 16 vCPUs (AMD EPYC).", "r²SCAN relaxation in our DFT code, 9 runs (197 to 198 atoms): 12 to 30 s each on one H100.", "r²SCAN single point with a search for lower states in our DFT code, 4 runs (197 to 199 atoms): 16 to 25 s each on one H100.", "HSE06 relaxation in our DFT code, 8 runs (198 to 199 atoms): 401 to 5,177 s each on 16 vCPUs (AMD EPYC, AMD EPYC 9755, Intel Xeon).", "HSE06 single point with a search for lower states in our DFT code, 2 runs (198 to 199 atoms): 56 to 58 s each on one H200.", "HSE06 relaxation in our DFT code, 4 runs (197 to 198 atoms): 20 to 45 s each on one H100.", "HSE06 single point with a search for lower states in our DFT code, 4 runs (197 to 198 atoms): 56 to 65 s each on one H100.", "HISS single point with a search for lower states in our DFT code, 5 runs (197 to 198 atoms): 80 to 92 s each on one H100.", "TASK single point with a search for lower states in our DFT code, 3 runs (197 atoms): 16 to 38 s each on one H100.", "TASK single point with a search for lower states in our DFT code (198 atoms): 451 s on 16 vCPUs (AMD EPYC).", "relaxations with a learned potential, and not DFT, 7 runs (198 to 199 atoms): 4 to 17 s each on one shared H100.", "r²SCAN displacements of hydrogen in our DFT code (198 atoms): 898 s on 16 vCPUs (AMD EPYC 9755).", "HSE06 single point with a search for lower states in our DFT code (199 atoms): 1,641 s on 32 vCPUs (AMD EPYC)."]}